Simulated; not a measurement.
{"formula": "Ba2NiCl6", "space_group": "P2_1/c", "property": "relaxed structure and formation energy", "method": {"name": "r²SCAN+U+rVV10 (U = 2.4 eV on Ni)", "program": "dft", "known_error": "On oxides and halides with a U in our tests, it missed measured formation enthalpies by 0.03 eV per atom and volumes by 2% on average. Its competing phases and elements may have used any of our builds. Put on one zero, their energies agreed within 0.13 meV per atom in nine of ten, but about one magnetic run in fifty ended in another state."}, "notes": ["A learned potential took the relaxation's first steps, and DFT finished it. No distortion of lower symmetry was looked for, except any that an order of spins or orbitals brings, so the crystal may be unstable against one.", "The hull is built from a list of measured and predicted phases of these elements, in the same method. Most of those were relaxed by a learned potential and then loosely by DFT, which in a few left the potential's cell as it was.", "The energies of the metals with a U, and of O₂, F₂ and Cl₂, each have a shift that is fitted to measured formation enthalpies.", "A label such as Cl1 counts that element's sites, in the structure's order.", "The formation energy is relative to bcc Ba, Ni's fitted energy and Cl₂'s fitted energy.", "Our list of phases has no other structure of this formula, so none was compared.", "In our tests on five chlorides and bromides, the gap in r²SCAN with a U was up to 1.5 eV too narrow.", "r²SCAN+U+rVV10 can choose the wrong magnetic order, or give one to a crystal that really has none."], "values": {"formation_energy_eV_per_atom": -2.305, "energy_above_hull_meV_per_atom": 11, "band_gap_eV": 3.47, "gap_is_direct": true, "least_direct_gap_eV": 3.47, "density_g_per_cm3": 3.83, "volume_Å3_per_atom": 26.34, "magnetic_order": "antiferromagnetic", "kind_of_order_is_decided_in_this_method": true, "net_moment_μB_per_formula_unit": 0.0, "dimensions_of_bonding": 3, "is_polar": false, "nearest_neighbours_Å": {"Ni–Cl": 2.39, "Ba–Cl": 3.09}, "neighbours": {"Ba": "9 Cl at 3.09 to 3.60 Å", "Ni": "6 Cl (2 at 2.39, 2 at 2.42 and 2 at 2.46 Å) [NiCl₆ octahedron, angles 87 to 93°]", "Cl1": "1 Ni at 2.39 Å and 3 Ba (1 at 3.09, 1 at 3.15 and 1 at 3.60 Å)", "Cl2": "1 Ni at 2.46 Å and 3 Ba (1 at 3.16, 1 at 3.20 and 1 at 3.21 Å)", "Cl3": "1 Ni at 2.42 Å and 3 Ba (1 at 3.09, 1 at 3.18 and 1 at 3.22 Å)"}, "shortest_distances_of_other_pairs_Å": {"Ba–Ni": 3.88}, "lowest_mixture_of_other_formulas": [{"formula": "BaCl2", "space_group": "Pnma", "share_of_atoms": 0.667, "formation_energy_eV_per_atom": -2.955, "structure_is_from": "the Materials Project"}, {"formula": "NiCl2", "space_group": "R-3m", "share_of_atoms": 0.333, "formation_energy_eV_per_atom": -1.039, "structure_is_from": "the Materials Project"}], "energy_above_that_mixture_meV_per_atom": 11}, "structure": {"cell": {"a": 6.577, "b": 7.515, "c": 11.529, "beta": 123.71}, "sites": [["Ba", "4e", 0.2804, 0.0904, 0.7445], ["Ni", "2a", 0, 0, 0], ["Cl", "4e", 0.1744, 0.0088, 0.2455], ["Cl", "4e", 0.2139, 0.7158, 0.0378], ["Cl", "4e", 0.3408, 0.1731, 0.0364]], "relaxed_in": "r²SCAN+U+rVV10 (U = 2.4 eV on Ni)", "before_relaxation": {"source": "a calculated one from the Alexandria database", "space_group": "P2_1/c", "cell": {"a": 6.713, "b": 7.806, "c": 11.627, "beta": 123.93}, "sites": [["Ba", "4e", 0.2807, 0.0995, 0.7436], ["Ni", "2a", 0, 0, 0], ["Cl", "4e", 0.1583, 0.015, 0.2405], ["Cl", "4e", 0.2082, 0.7179, 0.0449], ["Cl", "4e", 0.341, 0.1604, 0.0403]]}}, "notes_on_the_results": {"notes": ["Through its 9 Cl, Ba shares faces with 2 Ba and 2 Ni, edges with 2 Ba and 1 Ni, and corners with 8 Ba and 1 Ni. Through its 6 Cl, Ni shares faces with 4 Ba, edges with 2 Ba, and corners with 2 Ba.", "Occupations of the d shells' natural orbitals, out of 1 for each spin, with U = 2.4 eV on Ni: Ni, majority 1.00 × 5 and minority 1.00 × 3, 0.18, 0.16.", "The band gap is direct, at the zone-boundary point k = (0.5, 0.5, −0.5). The conduction bands are as low at the zone-boundary point k = (0.5, 0.5, 0), to within 0.01 eV. Here k is in the reciprocal axes of the conventional cell."]}, "run_times": {"relaxation_and_ground_state": ["The learned potential PET-OMat, first guess at the structure, which DFT may not use (18 atoms): 13 s on 4 vCPUs (AMD EPYC).", "r²SCAN+U+rVV10 single point, 11 runs (spin-polarised): from 5 s (18 atoms, 24 k-points, light settings) to 43 s (18 atoms, 90 k-points) on 16 vCPUs, summing to 3.4 min.", "r²SCAN+U+rVV10 single point (18 atoms, 24 k-points, light settings): 22 s on 4 vCPUs (Intel Xeon).", "r²SCAN+U+rVV10 relaxation (18 atoms, 24 k-points, spin-polarised, 6 steps): 19 s on 16 vCPUs (Intel Xeon).", "r²SCAN+U+rVV10 single point with band energies, 2 runs (18 atoms, 90 k-points, spin-polarised): 27 s (bands at 59 k-points) and 50 s (bands at 107 k-points) on 16 vCPUs (AMD EPYC).", "Together these used 82 vCPU-minutes."]}}